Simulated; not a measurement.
{"formula": "KLaGeSe4", "space_group": "P2_1", "property": "band gap under pressure", "method": {"name": "r²SCAN+rVV10, from cells of slightly less and more volume with the shape and atoms relaxed, at 0 K", "program": "dft", "known_error": "In our tests of r²SCAN on nine mostly stiff crystals without moments, the gap's dE/d ln V was on average 1.0 eV from the measured one and its dE/dP 7 meV per GPa, though a soft crystal's error per GPa can be many times that."}, "notes": ["The remaining notes are on the crystal's structure and ground state.", "The gap in r²SCAN+rVV10 is typically 20 to 30% too narrow, by our tests."], "structure": {"cell": {"a": 6.903, "b": 7.039, "c": 8.914, "beta": 107.88}, "sites": [["K", "2a", 0.2432, 0, 0.4375], ["La", "2a", 0.2673, 0.0075, 0.9447], ["Ge", "2a", 0.2837, 0.4773, 0.1867], ["Se", "2a", 0.0844, 0.4312, 0.9218], ["Se", "2a", 0.0863, 0.4733, 0.3558], ["Se", "2a", 0.4707, 0.7332, 0.7632], ["Se", "2a", 0.4889, 0.7506, 0.2236]], "relaxed_in": "r²SCAN+rVV10", "starting_structure": "a calculated one from the Materials Project"}, "values": {"gap_slope_with_pressure_meV_per_GPa": -89.4, "gap_slope_with_log_volume_eV": 2.03, "least_direct_gap_slope_with_log_volume_eV": 1.02, "hydrostatic_bulk_modulus_GPa": 22.7}, "ground_state": {"method": "r²SCAN+rVV10", "program": "dft", "energy_above_hull_meV_per_atom": 0, "band_gap_eV": 2.0, "magnetic_order": "none"}, "notes_on_the_results": {"notes": ["With 2% less and more volume (steps of 0.02 in ln V), and the shape and atoms relaxed, the pressure changes by +0.48 and −0.42 GPa, which is a bulk modulus of 22.7 GPa. Each 1% of volume changes a by 0.23%, b by 0.30% and c by 0.43%, and the angles too.", "The r²SCAN+rVV10 gap changes by −41 meV when squeezed and by +40 meV when stretched, so dE/d ln V is 2.03 eV and dE/dP is −89.4 meV per GPa.", "The least direct gap changes by −21 meV when squeezed and by +20 meV when stretched, so its dE/d ln V is 1.02 eV and its dE/dP is −44.9 meV per GPa."]}, "run_times": {"this_property": ["r²SCAN+rVV10 relaxation in a fixed cell, 7 runs (14 atoms, 96 k-points): from 27 s (3 steps) to 54 s (5 steps) on 16 vCPUs (AMD EPYC), summing to 4.7 min.", "r²SCAN+rVV10 single point with band energies, 3 runs (14 atoms, 24 k-points): from 12 s (bands at 58 k-points) to 17 s (bands at 40 k-points) on 16 vCPUs (AMD EPYC), summing to 44 s.", "Together these used 86 vCPU-minutes."]}}